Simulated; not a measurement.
{"material": "amorphous Si₃N₄", "defect": "Y in place of Si", "method": "These results are calculated by density functional theory, in the hybrid HSE06 unless a key names another functional. The film is modelled by 6 periodic cells, with no surface, which were chosen from 32 for a low energy, a wide gap and few dangling bonds. First learned NEP potentials quenched them from the melt at about 20 K/ps and a chosen density, with springs against gas molecules, and the learned PET-MAD-S 1.6 annealed those. r²SCAN then aged each by keeping whichever of over 100 local disturbances lowered it, and r²SCAN+rVV10 relaxed it to zero stress. Plain r²SCAN then relaxed its atoms once more. Each site is a random Si atom of a cell. The film only relaxes about the defect, and isn't melted or annealed with it, so an impurity that was there during growth may be bonded otherwise. Our plane-wave PAW DFT code relaxed each charge at fixed volume and spin, first in r²SCAN (500 eV) from distorted starts and from the neighbouring charges' structures, and then in HSE06 (450 eV) from the best of those, at Γ. Spin–orbit coupling and zero-point motion are left out. Charged cells have Kumagai and Oba's correction, and vertical levels that of Gake et al., both in our own code, with the film's dielectric constants from perturbation theory in r²SCAN, at Γ in one to three of its cells.", "known_error": "In our tests, mostly on vacancies, H and main-group guests in oxides and nitrides, a site's thermodynamic level in HSE06 moved by 0.05 eV in VASP at the same structures (root mean square), by 0.2 in a cell four times as large, and by 0.2 with 60% more starts, which moved a mean of six sites by 0.1. Most hardly moved, and a few by 1 eV or more. Those starts moved HSE06's vertical levels by 0.4 eV, and formation energies in both HSE06 and r²SCAN by 0.2, apart from two sites in Si₃N₄. Where we compared them, HSE06's gaps of such cells lay from about 1.5 eV under measured ones (SiO₂ and AlN) to about 1 over (Nb₂O₅), so whether a level near an edge is in a real film's gap isn't settled.", "check_against_measurements": "We found no measured level of an identified defect in an amorphous nitride. In HSE06, eleven vertical levels in amorphous oxides were 0.9 eV from measured absorption, photoemission and detrapping energies (root mean square), which misses our bar of 0.6, though an absorption also has the attraction that these leave out. The error in a change was 1.2 eV, against 2.1 for predicting none. HSE06's thermodynamic levels in two silicate glasses failed against redox potentials in melts: under 80% of pairs were in order, and changes were worse than predicting none. A melt compensates each charge and these cells don't, and the errors follow the defect's charge, by about 1 eV for each unit.", "definitions": "A level is the Fermi level at which two relaxed charges are equal in energy, whatever barrier lies between them. A vertical level keeps the atoms of its first charge, and has no attraction between electron and hole. Each method's edges are its own highest filled and lowest empty levels of the same cell with nothing added. They can be tail states, and they and the film's own traps can lie on the miscoordinated atoms that a fast quench leaves. U is the level at which a charge gains an electron less that at which it loses one. It is given only at sites where every carrier is on or beside the defect, and the spin on the Y changes in both steps with no bond between anions made or broken, so its mean needn't be the difference of the mean levels. A carrier counts as spread if under about half of it lies in a sphere of 15 atoms' volume. So small a cell can't hold a shallow, hydrogen-like state. A state with no unpaired electron is spin-restricted. Each method has its own state of each charge, which is the lowest that it found, except that one with a spread carrier has to be 0.7 eV lower to count, and one with a carrier trapped elsewhere 0.5 eV. Charges that weren't tried can be lower, as the film itself can trap further carriers. A bond is any contact within 0.45 Å of the covalent radii's sum that no third atom bridges at over 80°. Formation energies have the Fermi level at the method's own valence edge, and exchange atoms with hcp Y and Si. They leave out what the glass itself gained, where undoing the defect shows a gain. If the Y held all the change, its formal valence would be the charge plus 4.", "charges_tried": ["0", "−1"], "sites": 6, "levels": [{"charges": "0/−1", "above_valence_edge_in_hse06_ev": {"mean": 0.8, "standard_deviation": 0.27, "sites": 6}, "below_conduction_edge_in_hse06_ev": {"mean": 3.41, "standard_deviation": 0.33, "sites": 6}, "above_valence_edge_by_site_in_hse06_ev": [0.63, 0.74, 1.26, 0.82, 0.89, 0.47], "above_valence_edge_where_all_carriers_are_on_or_beside_the_defect_in_hse06_ev": {"mean": 0.78, "standard_deviation": 0.13, "sites": 3}, "above_valence_edge_in_r2scan_ev": {"mean": 0.34, "standard_deviation": 0.23, "sites": 6}, "notes_on_hse06": ["At 3 of the 6 sites the spin changes on the atoms beside the Y, and hardly on the Y itself.", "At 3 of the 6 sites a carrier lies mainly on the film's atoms beyond the defect's first neighbours at charge 0, in a trap that the film has anyway or that the defect made."]}], "vertical_levels": [{"from_charge": "0", "to_charge": "−1", "above_valence_edge_in_hse06_ev": {"mean": 1.81, "standard_deviation": 0.08, "sites": 3}, "below_conduction_edge_in_hse06_ev": {"mean": 2.42, "standard_deviation": 0.24, "sites": 3}, "above_valence_edge_by_site_in_hse06_ev": [1.74, null, null, 1.9, 1.79, null], "notes_on_hse06": ["At 3 of the 6 sites there is no value, as a carrier lay away from the defect, the orbital nearest the gap wasn't the defect's, the changed state wasn't found on it, or a calculation failed. The mean leaves such sites out."]}], "states_in_hse06": [{"charge": "0", "sites_by_where_its_carriers_lie": {"on or beside the defect": 3, "some trapped elsewhere in the film": 3}, "sites_where_it_is_the_lowest_of_the_charges_tried_somewhere_in_the_gap": 6, "sites_by_unpaired_electrons": {"1": 6}, "sites_by_element_with_most_spin": {"N": 6}, "the_guests_spin_and_bonds_are_of": "the 3 of these sites with no carrier elsewhere", "spin_on_the_added_Y_where_the_state_has_unpaired_electrons": {"mean": 0.0, "standard_deviation": 0.01, "sites": 3}, "bonds_of_the_added_Y": {"N": {"mean_number": 6.7, "mean_length_angstrom": 2.42}}, "formation_energy_in_r2scan_ev": {"mean": 1.8, "standard_deviation": 1.92, "sites": 6}}, {"charge": "−1", "sites_where_it_is_the_lowest_of_the_charges_tried_somewhere_in_the_gap": 6, "sites_by_unpaired_electrons": {"0": 6}, "bonds_of_the_added_Y": {"N": {"mean_number": 6.3, "mean_length_angstrom": 2.39}}, "formation_energy_in_r2scan_ev": {"mean": 2.14, "standard_deviation": 1.77, "sites": 6}}], "film": {"cells": 6, "atoms_in_a_cell": {"N": 64, "Si": 48}, "atoms_of_all_its_cells_by_number_of_bonds_in_r2scan": {"N": {"2": 9, "3": 355, "4": 20}, "Si": {"4": 277, "5": 11}}, "density_in_r2scan_rvv10_g_per_cm3": 3.07, "static_dielectric_constant_in_r2scan": 8.51, "electronic_dielectric_constant_in_r2scan": 4.21, "gap_in_hse06_ev": 4.21, "gap_in_r2scan_ev": 3.29, "cells_found_to_trap_one_hole_stably_with_nothing_added_in_hse06": "6 of 6", "level_of_that_hole_above_valence_edge_in_hse06_ev": {"mean": 0.37, "standard_deviation": 0.08, "sites": 6}, "cells_found_to_trap_one_electron_stably_with_nothing_added_in_hse06": "6 of 6", "level_of_that_electron_above_valence_edge_in_hse06_ev": {"mean": 3.05, "standard_deviation": 0.23, "sites": 6}}, "run_times": ["a batch of r²SCAN relaxations in our DFT code, 41 runs (112 atoms): 10 to 411 s each on 16 vCPUs (AMD EPYC).", "a batch of HSE06 relaxations in our DFT code, 24 runs (112 atoms): 22 to 500 s each on 16 vCPUs (AMD EPYC).", "a batch of HSE06 single points in our DFT code, 3 runs (112 atoms): 26 to 59 s each on 16 vCPUs (AMD EPYC, Intel Xeon)."]}